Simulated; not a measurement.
{"title": "A matched pair for the selective deposition of Ru: Ru(dmbd)(CO)₃, with pyridine as the inhibitor, on TiN(100) and on Si₃N₄", "precursor": "Ru(dmbd)(CO)₃ [tricarbonyl(2,3-dimethylbutadiene)ruthenium]", "inhibitor": "pyridine", "co-reactant": "H₂ [hydrogen]", "series": ["Selective deposition: each precursor, after pyridine, on two surfaces. The first is bare TiN(100), and the second is amorphous Si₃N₄ with 4.3 NH₂ and 4.3 NH per nm²", "Selective deposition: Ru(dmbd)(CO)₃ [tricarbonyl(2,3-dimethylbutadiene)ruthenium], after each inhibitor, on two surfaces. The first is bare TiN(100), and the second is amorphous Si₃N₄ with 4.3 NH₂ and 4.3 NH per nm²"], "method": "Plane-wave PAW DFT, on periodic slabs. Learned potentials quenched any glass and proposed the poses and paths, and r²SCAN+rVV10 refined the lowest, so it gives the structures, bond lengths and charges. The other functionals' energies are single points on those structures, with hybrids only where the slab has a gap. A lower pose or path may exist, and only a few sorts of first reaction were searched. On a layer those were up to three sorts at what is left of the surface, and one attack on the inhibitor.", "known_errors": "Such calculations failed our test of whether they predict a measured selectivity. A kinetic rule, which we fixed beforehand, turned their energies into a call of growth on one surface, on the other, or with no selectivity. It was right for 22 of 50 published cases (44%), where always saying “no selectivity” is right for 25. Of the 25 selective cases it got 6 and had 3 backwards, and it called 9 of the other 25 selective. Where all the functionals agreed it was right for 19 of 38. On 24 further cases it got 11, as does that same guess. This tests the slabs, the energies and that rule together, and says nothing of any one energy's accuracy. The simpler comparisons of rates that are given here weren't tested themselves, and neither they nor the methods' agreement should be read as a forecast of whether or where a film grows. Each surface is one small, ideal patch, which is taken to stay as it is. A rate is that of the most reactive site that was found, however scarce, so a face with few such sites can seem as reactive as one with many. Steps, grain boundaries, dirt, later reactions, the precursor's decomposition in the gas and the growth of nuclei are left out, so a ratio of first steps' rates isn't a film's selectivity. This method's transition states missed our check against measurements: r²SCAN+rVV10 put 18 of 19, mostly of small molecules on silicon and metals, lower against the gas than experiments do, and was off by 0.38 eV on average (76% of their mean size, or 3.7 decades in a rate at 250 °C), and rev-vdW-DF2 by 0.30 eV (59%). A second check judged r²SCAN+rVV10's mean errors by pass marks that we fixed beforehand. Its measurements are mostly of small molecules, and its desorptions mostly of weakly bound ones, near 200 K. The 55 free-energy barriers to desorption from metals were 22% off, mostly too high, which passes, but is no better than guessing one value for all (rev-vdW-DF2 was 30% off, mostly too low, and misses). Without Au and Ag r²SCAN+rVV10's error is 32%, which would miss. The 31 on bare oxides and graphite were 18% off, which passes (rev-vdW-DF2 was 29% off, and misses). The 20 prefactors of desorption were 1.5 decades off, mostly too high, which only just passes, but is no better than guessing one value for all. The 16 free-energy barriers to a first reaction on metals were 26% off, mostly too low, which misses (rev-vdW-DF2 was 26% off, mostly too low, and misses). The 14 free-energy barriers to a layer's decomposition on metals were 51% off, mostly too high, which misses, and is no better than guessing one value for all (rev-vdW-DF2 was 50% off, and misses). The worst was four times too high, in a perfect layer that left its fragments no free site, and 3 more layers gave no value. The 10 chances that a precursor reacts at a collision were 4.2 decades off, too high in 8, which misses, and is no better than guessing one value for all (rev-vdW-DF2 was 4.0 decades off, too high in 8, and misses). About half of those references are our estimates from the dose that saturates a face, whereas the calculation is for its best site. The 12 chances that H₂ or CH₄ reacts at a collision with a metal were 1.6 decades off, too high in 12, which passes (rev-vdW-DF2 was 1.0 decades off, too high in 10, and passes). The 43 full layers' densities were 27% off, which misses. On metals the outcome was right for 42 of 43 molecules that react on heating, and 18 of 27 that leave whole, which misses. Another 5 of its slowest cases hadn't ended. No rate was checked for a precursor of Mo, Ru or Hf, on a native oxide, or for any precursor on a layer. The Si₃N₄ slab isn't in its lowest form. The values here count from the slab as it was prepared, unless they say otherwise.", "definitions": "Energies are electronic ones, in eV, with no zero-point term. A binding energy, a top and a reaction energy count from the surface and the molecule apart, and are negative where they lie lower. A reaction's top is its highest saddle, or what stands in for one, and its products may lie higher still. Its barrier is that top above the whole molecule's bound state, as it's given. No barrier was searched between that state and the gas or a path's start, so the desorption barrier is taken as the binding's size. A reaction's values are those of the site where its path was followed, and its product may lie lower at another. A table of the fastest reaction's rates takes each method's own fastest at each temperature. But on a layer each reaction's way in from the gas was followed too, and gives the top where it's the harder step. A layer's loss counts from the intact layer, with any co-reactant apart. It's that of one of the better-held molecules, so a weaker one may go sooner, and the last ones later. A method that has no value for it is given r²SCAN+rVV10's in the fates. Those and the uptakes are a freshly dosed layer's, before any co-reactant. A star marks what is bound to the surface, and ·H a molecule or ligand that has taken up a hydrogen.", "rates": {"about": "Rates are by transition-state theory, from each named method's energies on r²SCAN+rVV10's structures, with a value for each temperature. The spread is the range of the methods' logarithms. rev-vdW-DF2 and optB88-vdW are close kin, so their agreement shows little. Gases are ideal, with their translation, rigid rotation, symmetry number and spin. Calculated vibrations are r²SCAN+rVV10's harmonic ones, of the whole molecule and of the surface's light atoms that it engages. A small imaginary one counts as real, and any under 50 cm⁻¹ is raised to that. Estimated vibrations come from a rule of ours, which turns a gas's rigid motions into soft vibrations and is fitted to calculated ones, so their prefactors are only typical ones. On 919 calculated states, most of them outside that fit, it misses the free energy's thermal part by 12% on average (about 13-fold in a rate at 280 °C), and by far more with bulky ligands, so it's shifted to match a like calculated state where there is one. For a bulky precursor that is bonded or reacting on an insulator's layer, that shift instead comes from fits of ours to how tightly its structure is held, made on about 4,000 calculated states. With each face left out in turn, they miss those states' thermal part by 5% on average (about threefold in a rate at 250 °C). They're less sure in the most crowded states, and at a top that is no saddle. On a conductor's layer the same fits are used, and are less sure, since they were made on insulators. They're corrected there by half of their mean miss on the clean face, for that precursor or else for others. Every site is taken to cover 0.2 nm², to match the calculated one, to ignore its neighbours and to trap each molecule that strikes it while it's empty. Desorption follows from that by detailed balance. “At once” marks a constant over kT/h, about 10¹³ s⁻¹, where this theory fails and no spread is given. A reaction's rate is how fast an unreacted site is converted for good, if that were its only reaction. A product can fall back until its by-product leaves, or until a further step uses it up, which is assumed to take a second. Only the time that a site spends unreacted is counted, so a rate can exceed that step's. A layer's group that leaves as a molecule counts as lost only once it's in the gas. An H atom that splits off an arriving molecule on a metal is assumed not to return. The rate includes the wait for a molecule, so it can't exceed the collisions, and methods that all reach that limit may still differ on the barrier. Tunnelling, other conformers and a weakly bound molecule's free gliding are left out, so the spread isn't the whole error. These are single steps on an ideal face, and not rates of growth.", "celsius": [150, 250, 350], "pressures_Pa": {"precursor": 10, "inhibitor": 100, "co-reactant": 100}}, "surfaces": {"TiN(100)": {"is": "bare TiN(100)", "work_function_eV": {"r²SCAN+rVV10": 2.79}}, "Si₃N₄": {"is": "amorphous Si₃N₄ with 4.3 NH₂ and 4.3 NH per nm²", "note": "This is one patch of 1.2 nm² of one glass, whose sites differ from each other and from other patches'. Its top has tetrahedra that share an edge, which may be unusually reactive.", "slab's_band_edges_from_the_vacuum_eV": {"r²SCAN+rVV10": {"highest_filled": -4.53, "lowest_empty": -0.76}, "HSE06-D3(BJ)": {"highest_filled": -5.15, "lowest_empty": -0.75}}}}, "precursor_on_the_clean_surfaces": {"TiN(100)": {"cell": "1.16 nm², 104 atoms before the gas, 3×3 k-points and 540 eV", "whole_molecule": {"held_by": "3 bonds between its O and the face's Ti and 4 bonds between its C and the face's Ti", "shortest_distances_Å": {"its O to the face's Ti": 2.14, "its C to the face's Ti": 2.27}, "its_most_stretched_bond": "C–O, by 6%", "bader_charge_of_the_bound_molecule_e": -1.29, "binding_energy_eV": {"r²SCAN+rVV10": -1.79, "rev-vdW-DF2": -1.26, "optB88-vdW": -1.52, "spread": "0.53 eV (30%)"}, "vibrations": "calculated", "desorption": {"log10_prefactor_per_second_at_250_C": 20.4, "log10_rate_constant_per_second": {"r²SCAN+rVV10": [-0.4, 3.6, 6.3], "rev-vdW-DF2": [5.9, 8.7, 10.6], "optB88-vdW": [2.8, 6.2, 8.5], "spread": [6.3, 5.1, 4.3]}}}, "fastest_reaction_by_r²SCAN+rVV10_at_250_C": {"equation": "Ru(dmbd)(CO)₃ → Ru(CO)₃* + dmbd*", "doubts": ["Some of these results are doubtful; see the notes after them."], "sort": "scission of its Ru–dmbd bond", "lengths_at_its_top_Å": {"Ru–C, parting": 4.35}, "bader_charge_of_the_gas's_atoms_at_its_end_e": -1.04, "vibrations": "calculated and estimated", "log10_prefactor_per_second_at_250_C": 13.1, "notes_on_the_results": {"doubts": ["A constrained structure stands in for its transition state, so its rate is rough.", "On its path the molecule comes near its periodic image, so the values include that contact."]}}, "other_reactions": [{"equation": "Ru(dmbd)(CO)₃ → RuC₉H₁₀O₃*, with new covalent bonds", "notes_on_the_results": {"doubts": ["At 250 °C its product mostly falls back."]}}, {"equation": "Ru(dmbd)(CO)₃ → Ru(dmbd)(CO)₂* + CO*", "doubts": ["Some of these results are doubtful; see the notes after them."], "notes_on_the_results": {"doubts": ["At 250 °C its product mostly falls back.", "Its reaction energy is that of a lower form of the product, to which no way was calculated."]}}]}, "Si₃N₄": {"cell": "1.16 nm², 105 atoms before the gas, 1×1 k-points and 540 eV", "doubts": ["Some of these results are doubtful; see the notes after them."], "whole_molecule": {"held_by": "no bond or hydrogen bond, going by distances", "shortest_distances_Å": {"its C to the face's H": 2.4}, "bader_charge_of_the_bound_molecule_e": -0.02, "binding_energy_eV": {"r²SCAN+rVV10": -0.78, "rev-vdW-DF2": -0.67, "optB88-vdW": -0.92, "HSE06-D3(BJ)": -0.88, "ωB97M-V": -0.84, "spread": "0.25 eV (32%)"}, "vibrations": "calculated", "desorption": {"log10_prefactor_per_second_at_250_C": 17.9, "log10_rate_constant_per_second": {"r²SCAN+rVV10": [9.8, 11.4, 12.4], "rev-vdW-DF2": [11.2, 12.5, "at once"], "optB88-vdW": [8.2, 10.1, 11.3], "HSE06-D3(BJ)": [8.6, 10.4, 11.6], "ωB97M-V": [9.1, 10.8, 11.9], "spread": [3.0, 2.4, null]}}}, "fastest_reaction_by_r²SCAN+rVV10_at_250_C": {"equation": "Ru(dmbd)(CO)₃ → Ru(dmbd)(CO)₂* + CO", "sort": "loss of its CO to the gas", "lengths_at_its_top_Å": {"Ru–C, parting": 1.86, "Ru–N, forming": 2.95}, "reaction_energy_with_the_by_product_in_the_gas_eV": {"r²SCAN+rVV10": 0.2, "rev-vdW-DF2": 0.27, "optB88-vdW": 0.02, "HSE06-D3(BJ)": 0.03, "ωB97M-V": -0.07, "spread": "0.34 eV (170%)"}, "desorption_barrier_of_the_by_product_eV": {"r²SCAN+rVV10": 0.16, "rev-vdW-DF2": 0.13, "optB88-vdW": 0.21, "HSE06-D3(BJ)": 0.18, "ωB97M-V": 0.16, "spread": "0.08 eV (50%)"}, "vibrations": "calculated", "log10_prefactor_per_second_at_250_C": 13.6}, "other_reactions": [{"equation": "Ru(dmbd)(CO)₃ → RuC₉H₁₀O₃(NH₂)*, with what it took from the face in brackets"}, {"equation": "N–H* + Ru(dmbd)(CO)₃ → N–Ru(CO)₃(dmbd·H)*", "notes_on_the_results": {"doubts": ["At 250 °C its product mostly falls back.", "A path with a saddle 0.88 eV lower was passed over, for its poorer product or its other stages."]}}], "notes_on_the_results": {"doubts": ["D3's coefficients for Ru switch near these structures, by a step of about 0.09 eV for each such atom, so HSE06-D3(BJ)'s values are less sure."]}}}, "inhibitor_on_the_clean_surfaces": {"TiN(100)": {"cell": "1.16 nm², 104 atoms before the gas, 3×3 k-points and 510 eV", "whole_molecule": {"held_by": "1 bond between its N and the face's Ti and 1 bond between its C and the face's Ti", "shortest_distances_Å": {"its N to the face's Ti": 2.06, "its C to the face's Ti": 2.26}, "its_most_stretched_bond": "C–C, by 6%", "binding_energy_eV": {"r²SCAN+rVV10": -1.34, "rev-vdW-DF2": -0.94, "optB88-vdW": -1.07, "spread": "0.40 eV (30%)"}, "vibrations": "calculated", "desorption": {"log10_prefactor_per_second_at_250_C": 18.2, "log10_rate_constant_per_second": {"r²SCAN+rVV10": [2.6, 5.6, 7.6], "rev-vdW-DF2": [7.4, 9.5], "optB88-vdW": [5.8, 8.2, 9.8]}}}, "fastest_reaction_by_r²SCAN+rVV10_at_250_C": {"equation": "pyridine → C₅H₄N* + H*, by C–H scission, on the face's metal atoms", "doubts": ["Some of these results are doubtful; see the notes after them."], "sort": "scission of one of its C–H bonds on the face's metal atoms", "lengths_at_its_top_Å": {"C–H, parting": 1.75}, "bader_charge_of_the_gas's_atoms_at_its_end_e": -1.12, "reaction_energy_eV": {"r²SCAN+rVV10": -0.69, "rev-vdW-DF2": -0.35, "optB88-vdW": -0.56, "spread": "0.34 eV (49%)"}, "vibrations": "calculated", "log10_prefactor_per_second_at_250_C": 14.2, "notes_on_the_results": {"doubts": ["By r²SCAN+rVV10 at 250 °C its H could return within a second, so its rate holds only if that H is carried off."]}}, "other_reactions": [{"equation": "pyridine → C₅H₄N* + H*, by C–H scission, with the H going to the face's N", "r²SCAN+rVV10": {"reaction_energy_eV": -0.17}, "notes_on_the_results": {"doubts": ["At 250 °C its product mostly falls back."]}}]}, "Si₃N₄": {"cell": "1.16 nm², 105 atoms before the gas, 1×1 k-points and 510 eV", "whole_molecule": {"held_by": "1 bond between its N and the face's Si", "shortest_distances_Å": {"its N to the face's Si": 2.22}, "bader_charge_of_the_bound_molecule_e": 0.0, "binding_energy_eV": {"r²SCAN+rVV10": -0.68, "rev-vdW-DF2": -0.63, "optB88-vdW": -0.75, "HSE06-D3(BJ)": -0.72, "ωB97M-V": -0.72, "spread": "0.12 eV (18%)"}, "vibrations": "calculated", "desorption": {"log10_rate_constant_per_second": {"r²SCAN+rVV10": [10.3, 11.6, 12.4], "optB88-vdW": [9.5, 11.9], "HSE06-D3(BJ)": [9.8, 11.2], "ωB97M-V": [9.8, 11.2]}}}, "reactions": "None was found, of the sorts that are searched."}}, "inhibitor_layers": {"TiN(100)": {"form": "a layer of C₅H₄N from pyridine, held by C–Ti and N–Ti bonds (pyridine → C₅H₄N* + ½ H₂)", "doubts": ["Some of these results are doubtful; see the notes after them."], "molecules_in_the_cell": 8, "molecules_per_nm2": 4.5, "height_Å": 5.4, "bonds_to_the_face": {"C–Ti": {"for_each_molecule": 1.0, "mean_Å": 2.22}, "N–Ti": {"for_each_molecule": 1.0, "mean_Å": 2.19}}, "share_of_the_face_hidden_from_above": 0.89, "widest_opening_from_above_Å": 1.6, "widest_opening_with_one_missing_Å": 2.1, "energy_of_adding_the_first_eV": {"r²SCAN+rVV10": -0.8, "rev-vdW-DF2": -0.61, "optB88-vdW": -0.74, "spread": "0.19 eV (24%)"}, "loss_by_H₂": {"equation": "C₅H₄N* + H₂ → pyridine + H*", "reaction_energy_with_the_by_product_in_the_gas_eV": {"r²SCAN+rVV10": 0.79, "rev-vdW-DF2": 0.69, "optB88-vdW": 0.88, "spread": "0.19 eV (24%)"}, "vibrations": "calculated", "log10_rate_per_molecule_per_second": {"r²SCAN+rVV10": [-2.2, -1.1, -0.3], "rev-vdW-DF2": [-2.5, -1.3, -0.6], "optB88-vdW": [-3.0, -1.7, -0.9], "spread": [0.8, 0.6, 0.6]}}, "notes_on_the_results": {"doubts": ["The program warned of the cell with 1 molecule (density in vacuum).", "The program warned of the cell with 2 molecules (density in vacuum).", "The program warned of the cell with 3 molecules (density in vacuum).", "The program warned of the cell with 4 molecules (density in vacuum).", "The program warned of the cell with 5 molecules (density in vacuum).", "The program warned of the cell with 6 molecules (density in vacuum).", "The program warned of the cell with 7 molecules (density in vacuum).", "The program warned of the cell with 8 molecules (density in vacuum).", "The program warned of the cell with 9 molecules (density in vacuum).", "The program warned of the layer with a hole (density in vacuum)."]}}, "Si₃N₄": {"no_layer": "No layer was built, since by r²SCAN+rVV10 the whole molecule leaves within a second even at 100 °C, and no reaction that was found would leave a lasting product within an hour at 1 kPa and up to 400 °C."}}, "precursor_on_a_full_layer": {"TiN(100)": {"not_searched": ["The clean face's reaction Ru(dmbd)(CO)₃ → RuC₉H₁₀O₃*, with new covalent bonds wasn't searched here.", "The products of scission of its Ru–CO bond didn't keep their bonds as DFT relaxed them."], "whole_molecule": {"held_by": "no bond or hydrogen bond, going by distances", "shortest_distances_Å": {"its H to an inhibitor's C": 2.53}, "height_of_its_Ru_above_the_undisturbed_layer's_highest_heavy_atom_Å": 3.4, "bader_charge_of_the_bound_molecule_e": -0.01, "binding_energy_eV": {"r²SCAN+rVV10": -0.52, "rev-vdW-DF2": -0.44, "optB88-vdW": -0.66, "spread": "0.22 eV (42%)"}, "vibrations": "estimated", "desorption": {"log10_rate_constant_per_second": {"r²SCAN+rVV10": ["at once", "at once", "at once"], "rev-vdW-DF2": ["at once", "at once", "at once"], "optB88-vdW": [11.9, "at once", "at once"]}}}}}, "precursor_on_a_layer_with_one_molecule_missing": {"TiN(100)": {"not_searched": ["The clean face's reaction Ru(dmbd)(CO)₃ → RuC₉H₁₀O₃*, with new covalent bonds wasn't searched here.", "The products of scission of its Ru–dmbd bond didn't keep their bonds as DFT relaxed them."], "whole_molecule": {"held_by": "no bond or hydrogen bond, going by distances", "shortest_distances_Å": {"its O to an inhibitor's H": 2.52}, "height_of_its_Ru_above_the_undisturbed_layer's_highest_heavy_atom_Å": 2.9, "bader_charge_of_the_bound_molecule_e": -0.02, "binding_energy_eV": {"r²SCAN+rVV10": -0.5, "rev-vdW-DF2": -0.4, "optB88-vdW": -0.63, "spread": "0.23 eV (46%)"}, "vibrations": "estimated", "desorption": {"log10_rate_constant_per_second": {"r²SCAN+rVV10": ["at once", "at once", "at once"], "rev-vdW-DF2": ["at once", "at once", "at once"], "optB88-vdW": [12.3, "at once", "at once"]}}}, "fastest_reaction_by_r²SCAN+rVV10_at_250_C": {"equation": "Ru(dmbd)(CO)₃ → Ru(dmbd)(CO)₂* + CO*", "doubts": ["Some of these results are doubtful; see the notes after them."], "sort": "scission of its Ru–CO bond", "lengths_at_its_top_Å": {"Ru–C, parting": 3.23}, "reaction_energy_eV": {"r²SCAN+rVV10": 0.14, "rev-vdW-DF2": 0.32, "optB88-vdW": -0.04, "spread": "0.36 eV (257%)"}, "vibrations": "estimated", "log10_prefactor_per_second_at_250_C": 12.6, "notes_on_the_results": {"doubts": ["By r²SCAN+rVV10 at 250 °C its product mostly falls back, so its rate rests on the assumed further step, and would be higher if that is quicker, as when its parts move apart on the metal or one of them desorbs."]}}}}, "comparison": {"about": "These are calculated steps on ideal slabs, and no forecast of whether or where a film grows, even where the methods agree. A rule that we built on such steps called 22 of 50 published cases of selective deposition rightly (44%), where always saying “no selectivity” gets 25. What follows comes from the same states as the rates above. The precursor's uptake is how often an empty site gains it for at least a second. Where the bound molecule stays that long, every collision is assumed to count, less any that a calculated saddle before that state turns back. Otherwise it's the collisions times the chance of its likeliest reaction that leaves its central atom there. It has a range where a product can fall back or carry that atom off, or where the whole molecule, if it ignored its neighbours, would fill most sites but leaves within a second, as the further step that uses that state up takes a second or no time. Where r²SCAN+rVV10 has a by-product leave within that second, its calculated exit is the further step, and gives no range. By our own criterion the inhibitor stays where a lone molecule takes the layer's form within 100 s at 100 Pa, and then can't return to the gas within a second. A form that loses an H to a metal, or an acidic one to a bare metallic nitride's N or a metal's adsorbed O (whose hop to the metal is assumed), stays instead unless it's over 0.2 eV uphill in free energy, with that H adsorbed or gone as H₂ at 0.1 Pa, and always where we lack the H's energy. The layer is then taken to be complete, unless heat removes one of its molecules, or takes one over the top of a scission on a metal (other than a β hydrogen's), within a second, which may only thin it, and the precursor then has no rate. Nor has it where a form that wouldn't last crosses such a top, or loses one of two fragments other than H, sooner than it returns to the gas. Otherwise, where no form stays the surface is taken to be clean, though a few molecules may still break there, and where only another form does, whose layer wasn't calculated, the precursor has no rate. A layer is full by our own cut-off on what a further molecule gains, and a missing molecule's site is as it was before the inhibitor came. Further bonds, cross-links and reactions of a molecule's leftover ligands are left out, and only a few sorts of loss were searched. A form that has given off a by-product is assumed not to return, though on a hydroxylated oxide it might, by taking a neighbouring OH's proton.", "the_inhibitor's_fate": {"TiN(100)": {"note": "These leave out its decomposition, which has no calculated rate.", "r²SCAN+rVV10": ["stays unless it decomposes", "stays unless it decomposes", "stays unless it decomposes"], "rev-vdW-DF2": ["stays unless it decomposes", "stays unless it decomposes", "stays but may not fill its layer"], "optB88-vdW": ["stays unless it decomposes", "stays unless it decomposes", "stays unless it decomposes"]}, "Si₃N₄": {"r²SCAN+rVV10": ["doesn't stay", "doesn't stay", "doesn't stay"], "rev-vdW-DF2": ["doesn't stay", "doesn't stay", "doesn't stay"], "optB88-vdW": ["doesn't stay", "doesn't stay", "doesn't stay"], "HSE06-D3(BJ)": ["doesn't stay", "doesn't stay", "doesn't stay"], "ωB97M-V": ["doesn't stay", "doesn't stay", "doesn't stay"]}}, "log10_of_the_precursor's_uptake_on_TiN(100)_over_that_on_Si₃N₄": {"without the inhibitor": {"rev-vdW-DF2": ["15.7 to 17.1", "12.1 to 13.4", "9.7 to 10.9"], "optB88-vdW": [14.2, 12.3, 10.6]}}, "at_250_C": {"the inhibitor": "By r²SCAN+rVV10, on TiN(100) the inhibitor stays unless it decomposes, and on Si₃N₄ it doesn't stay. On TiN(100) the layer's form lasts only if the H that it loses is carried off. On TiN(100) H₂ removes a better-held molecule of the layer in about 10^1 s (C₅H₄N* + H₂ → pyridine + H*, +0.8 eV). What that leaves can differ from the calculated gap. On TiN(100) no rate is given for the layer's loss by heat.", "without the inhibitor": "By r²SCAN+rVV10, on TiN(100) the precursor is taken up by reacting (Ru(dmbd)(CO)₃ → Ru(CO)₃* + dmbd*), at very roughly 10^4 s⁻¹. On TiN(100) the top is no saddle, so the rate is rough. On Si₃N₄ the precursor is taken up by reacting (Ru(dmbd)(CO)₃ → Ru(dmbd)(CO)₂* + CO), at under 10^-10 s⁻¹. Its calculated uptake is at least tenfold faster on TiN(100) by all 3 methods."}}, "run_times": {"about": "Measured hours of all the calculations that this pair draws on, most of which other records share. A card is a GPU.", "programs": ["dft", "dft", "PET-MAD-S 1.6.0", "simple-dftd3 1.7"], "r²SCAN+rVV10": {"core_hours": 1393.68, "card_hours": 0.53}, "rev-vdW-DF2": {"core_hours": 110.46}, "optB88-vdW": {"core_hours": 126.54}, "HSE06-D3(BJ)": {"core_hours": 0.08, "card_hours": 0.08}, "ωB97M-V": {"core_hours": 0.23, "card_hours": 0.17}, "searches, and other runs": {"core_hours": 587.47, "card_hours": 0.21}}}